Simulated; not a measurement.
{"formula": "CaGa2P2", "space_group": "P6_3/mmc", "property": "point defect", "of": {"defect": "S on P's site"}, "method": {"name": "DD-RSH-CAM supercell at one k-point, with the atoms held where r²SCAN left them after a search in PBEsol, and corrected for its size", "program": "VASP 6.6.1, with our DFT code for the band gap and the permittivities, our DFT code for the step to the valence-band top, and pydefect 0.10.1 for the correction", "known_error": "Seventeen donors' levels were 0.19 eV from measured ones on average, but the six deeper than 0.1 eV were 0.4 off and the worst 1.7. Any check of this hybrid's levels against measurement, here or in the notes, used r²SCAN's step from the supercell's highest filled level to the valence-band top. None was repeated with the hybrid's own step, which is used here. That step is calculated in our DFT code, and is taken to be the same in VASP."}, "notes": ["Charges from +1 to −1 were calculated, in a supercell of 70 atoms whose images lie 10.2 Å apart. There, at one mean-value k-point, away from Γ, VASP relaxed eleven defect structures with PBEsol, and then, with r²SCAN, the best at each charge that the defect held. A relaxation stops, often at its first step in the second functional, once it is predicted to gain under 4 meV more in the first or 8 meV in the second, and that gain is counted. One that runs out of steps may have up to 50 meV left. The size correction (after Kumagai and Oba) uses a static permittivity of 15.1 to 18.1 by axis.", "Only the nearest neighbours are listed, so longer bonds may be left out."], "caution": "Some of these results are doubtful; see the notes after them.", "values": {"host_band_gap_eV": 0.75, "stable_charges": [1, 0, -1], "transition_levels": [{"charges": "+1/0", "above_valence_band_eV": 0.56, "below_conduction_band_eV": 0.2}, {"charges": "0/-1", "above_valence_band_eV": 0.74, "below_conduction_band_eV": 0.01}]}, "structure": {"cell": {"a": 3.84, "c": 16.398}, "sites": [["Ca", "2a", 0, 0, 0], ["Ga", "4f", "1/3", "2/3", 0.1754], ["P", "4f", "1/3", "2/3", 0.6155]], "relaxed_in": "r²SCAN", "starting_structure": "a calculated one from the Materials Project"}, "ground_state": {"method": "r²SCAN", "program": "our DFT code", "energy_above_hull_meV_per_atom": 0, "magnetic_order": "none"}, "notes_on_the_results": {"notes": ["VASP then ran DD-RSH-CAM on four of the defect's structures and on the perfect cell, with the atoms held. Those are the states that were stable in r²SCAN or might become so, and the hybrid hasn't tested any other charge. The valence-band top is the perfect cell's highest level, moved by DD-RSH-CAM's own step from its k-point to the true top, and the gap of 0.8 eV is DD-RSH-CAM's by our DFT code. The step from the perfect cell's highest filled level to the valence-band top is 0.97 eV, by two DD-RSH-CAM runs in our DFT code on r²SCAN's structures: the perfect supercell at its one k-point, and the crystal's own cell on a k-mesh. Having only one k-point shifts that level, usually downwards through the exact exchange, and counting the step from it cancels that error. DD-RSH-CAM's share of exact exchange falls from 100% at short range to 10% at long range, which is the inverse of the crystal's electronic permittivity, and is half way between at 0.4 Å.", "As the Fermi level rises through the gap, the defect's charge goes from +1 to 0, then −1. (+1/0) lies 0.56 eV above the valence-band top and 0.20 eV below the conduction-band bottom. (0/−1) lies 0.74 eV above the valence-band top and 0.01 eV below the conduction-band bottom.", "Counting from the valence-band top, the study from r²SCAN's energies, in HSE06's gap of 0.8 eV, has (+1/0) at 0.57 eV; (0/−1) at 0.72 eV. That puts (+1/0) 0.19 eV and (0/−1) 0.04 eV below HSE06's conduction-band bottom.", "At a charge of +1, it has 3 Ga at 2.51 to 2.55 Å and 3 Ca at 2.95 Å, where P had 3 Ga at 2.43 Å and 3 Ca at 2.92 Å. At a charge of 0, with one unpaired electron and 52% of the atoms' spin on five Ga, one S and two Ca, it has 3 Ga at 2.51 to 2.56 Å and 3 Ca at 2.94 Å, where P had 3 Ga at 2.43 Å and 3 Ca at 2.92 Å. At a charge of −1, it has 2 Ga at 2.44 Å and 3 Ca at 2.78 to 2.87 Å, where P had 3 Ga at 2.43 Å and 3 Ca at 2.92 Å (of which 1 Ga is now 4.02 Å away), and one Ga atom has moved 1.4 Å away from the defect's site.", "At a charge of −1 the extra electrons spread widely from each of the search's usual starting structures that settled in PBEsol, whose conduction band lies too low. So four distorted starting structures were relaxed again at a k-point where that band lies 0.62 eV higher. The lowest structure that kept those electrons localised was relaxed in r²SCAN at the usual k-point, and kept them there too.", "The charge 0 is stable by only 0.09 eV, which is within this method's error, so it may not be stable at all. The level (0/−1) lies so near the conduction-band bottom that the charge −1 may not be stable.", "The remaining notes are on the crystal's structure and ground state.", "In r²SCAN, a gap as narrow as this crystal's is often half the real one, or less."]}, "run_times": {"this_property": ["Our DFT code, r²SCAN DFPT permittivity and Born charges with their ground state (10 atoms, 128 k-points, 784-point k-mesh for the density and further k-points of its own for the field's response): 44 s on 16 vCPUs (AMD EPYC).", "Our DFT code, RPA@r²SCAN dielectric matrix at one q-point with its ground state (10 atoms, 4 k-points, 874 empty bands, 150 eV screening cutoff): 6 s on 16 vCPUs (AMD EPYC).", "Our DFT code, DD-RSH-CAM single point (10 atoms, 98 k-points): 41 s on 16 vCPUs (Intel Xeon).", "Our DFT code, DD-RSH-CAM's screened stand-in single point with band energies (10 atoms, 98 k-points, bands at 1 k-point): 62 s on 16 vCPUs (Intel Xeon).", "Our DFT code, r²SCAN single point (10 atoms, 72 k-points): 7 s on 4 vCPUs (Intel Xeon Platinum 8488C).", "Our DFT code, HSE06 single point with band energies (10 atoms, 98 k-points, bands at 1 k-point): 38 s on 16 vCPUs (Intel Xeon).", "Our DFT code, r²SCAN single point with band energies (10 atoms, 128 k-points, bands at 4 k-points): 11 s on 4 vCPUs (Intel Xeon Platinum 8259CL).", "Our DFT code, r²SCAN DFPT Γ-point phonons, permittivity and Born charges with their ground state (10 atoms, 128 k-points, 784-point k-mesh for the density and further k-points of its own for the field's response): 45 s on 16 vCPUs (AMD EPYC).", "pydefect, finite-size charge corrections, 16 runs: 2 to 5 s each on 4 vCPUs, summing to 40 s.", "Our DFT code, DD-RSH-CAM single point of the perfect supercell for the step to the valence-band top (70 atoms, 1 k-point): 42 s on 16 vCPUs (Intel Xeon).", "Our DFT code, DD-RSH-CAM single point with band edges for the step to the valence-band top (10 atoms, 128 k-points): 23 s on 16 vCPUs (Intel Xeon).", "Its runs, timed or not, include those on the perfect crystal, and the semilocal search for the defect's structures."]}}